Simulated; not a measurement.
{"formula": "FeSi", "space_group": "P2_13", "property": "permittivity and refractive index", "units": {}, "notes": ["The starting structure is a calculated one from the Materials Project, with 8 atoms in the primitive cell.", "Each ground state has the lowest of a few collinear magnetic orders, which needn't be the real crystal's.", "A method without structure_from relaxed the crystal itself. Its time sums all of its runs on this crystal, with any search of magnetic orders. A method with structure_from starts from that ground state, whose runs its time leaves out, and so does one with relaxed_again_from, which then relaxes the crystal by its own method. Runs on elements and free atoms, which many crystals share, are mostly left out too. Machines differ, so like runs' times can differ severalfold. K-points are counted before symmetry."], "calculated": {"meta-GGAs": [{"method": "r²SCAN+D3", "program": "dft", "structure_from": "r²SCAN+D3", "calculation": "the dielectric response", "qualified_as": {"refractive index": "of the electrons alone, at long wavelengths", "birefringence": "of the electrons alone, at long wavelengths; in size"}, "caution": "Some of these results are doubtful; see the notes after them.", "values": {"static permittivity": 47.7, "electronic permittivity": 31.8, "refractive index": 5.64, "birefringence": 0.0}, "vCPU_hours": 0.83, "longest_run": "r²SCAN+D3 DFPT Γ-point phonons, permittivity and Born charges with their ground state (8 atoms, 432 k-points, 432-point k-mesh for the field's response in a reduced basis): 3.1 min on 16 vCPUs (Intel Xeon)", "notes_on_the_results": {"notes": ["In r²SCAN+D3, whose gaps are usually too narrow, the least direct gap is only 0.34 eV, so the index and the figures that follow from it may be too large."]}}, {"method": "r²SCAN+D4, with PBEsol+U's ε∞", "program": "dft", "structure_from": "r²SCAN+D4", "calculation": "the dielectric response", "magnetic_order_of_its_ground_state": "antiferromagnetic, too faint to trust", "values": {"static permittivity": 56.6}, "vCPU_hours": 77, "longest_run": "r²SCAN+D4 finite-difference Γ-point phonons with their ground state (8 atoms, 432 k-points, spin-polarised): 50 min on 16 vCPUs (AMD EPYC)", "time_is_shared_with": ["PBEsol+U"]}], "functionals with a Hubbard U": [{"method": "PBEsol+U", "program": "dft", "structure_from": "r²SCAN+D4", "calculation": "the dielectric response", "magnetic_order_of_its_ground_state": "antiferromagnetic, too faint to trust", "qualified_as": {"electronic permittivity": "on the structure from r²SCAN+D4", "refractive index": "on the structure from r²SCAN+D4, of the electrons alone, at long wavelengths", "birefringence": "on the structure from r²SCAN+D4, of the electrons alone, at long wavelengths; in size"}, "values": {"electronic permittivity": 40.1, "refractive index": 6.33, "birefringence": 0.0}, "vCPU_hours": 77, "longest_run": "r²SCAN+D4 finite-difference Γ-point phonons with their ground state (8 atoms, 432 k-points, spin-polarised): 50 min on 16 vCPUs (AMD EPYC)", "time_is_shared_with": ["r²SCAN+D4, with PBEsol+U's ε∞"]}]}, "without_a_value": [{"methods": ["an absorption spectrum"], "why": "Our set-up doesn't run it: The spectrum starts from the semilocal functional's bands, which have no gap here. That goes by its ground state in HSE06, and not by the real crystal."}, {"methods": ["the dielectric response, on r²SCAN"], "why": "Our set-up doesn't run it: A permittivity needs an insulator, and this crystal has no gap, or almost none. That goes by its ground state in r²SCAN, and not by the real crystal."}, {"methods": ["the dielectric response, on HSE06", "the dielectric response, on HSE06+D3", "the dielectric response, on HSEsol", "the dielectric response, on PBE0", "the dielectric response, on B3LYP"], "why": "It ran, and gave no value of this that we count. Its report says: Permittivity: no result. Its electrons found their state only from a start with a U, so the response's own runs could settle in another."}, {"methods": ["the dielectric response, on r²SCANh", "the dielectric response, on r²SCAN0"], "why": "It ran, and gave no value of this that we count. Its report says: This tool's values are printed only as calculated, and are too unsure to count as results. In PBEsol+U the least direct gap is only 0.17 eV, which is under the limit that we set for relying on the response to a field."}, {"methods": ["the dielectric response, on LDA"], "why": "It ran, and gave no value of this that we count. Its report says: This tool's values are printed only as calculated, and are too unsure to count as results. In LDA the least direct gap is only 0.15 eV, which is under the limit that we set for relying on the response to a field."}, {"methods": ["the dielectric response, on PBEsol"], "why": "It ran, and gave no value of this that we count. Its report says: This tool's values are printed only as calculated, and are too unsure to count as results. In PBEsol the least direct gap is only 0.16 eV, which is under the limit that we set for relying on the response to a field."}, {"methods": ["the dielectric response, on RPBE"], "why": "It ran, and gave no value of this that we count. Its report says: This tool's values are printed only as calculated, and are too unsure to count as results. In RPBE the least direct gap is only 0.18 eV, which is under the limit that we set for relying on the response to a field."}, {"methods": ["the dielectric response, on revPBE"], "why": "It ran, and gave no value of this that we count. Its report says: This tool's values are printed only as calculated, and are too unsure to count as results. In revPBE the least direct gap is only 0.18 eV, which is under the limit that we set for relying on the response to a field."}, {"methods": ["the dielectric response, on BLYP"], "why": "It ran, and gave no value of this that we count. Its report says: This tool's values are printed only as calculated, and are too unsure to count as results. In BLYP the least direct gap is only 0.21 eV, which is under the limit that we set for relying on the response to a field."}, {"methods": ["the dielectric response, on revPBE+D3"], "why": "It ran, and gave no value of this that we count. Its report says: This tool's values are printed only as calculated, and are too unsure to count as results. In revPBE+D3 the least direct gap is only 0.18 eV, which is under the limit that we set for relying on the response to a field."}, {"methods": ["the dielectric response, on r²SCAN+rVV10"], "why": "Our set-up doesn't run it: A permittivity needs an insulator, and this crystal has no gap, or almost none. That goes by its ground state in r²SCAN+rVV10, and not by the real crystal."}, {"methods": ["the dielectric response, on PBE"], "why": "It ran, and gave no value of this that we count. Its report says: This tool's values are printed only as calculated, and are too unsure to count as results. In PBE the least direct gap is only 0.18 eV, which is under the limit that we set for relying on the response to a field."}, {"methods": ["the dielectric response, on PBE+D3"], "why": "It ran, and gave no value of this that we count. Its report says: This tool's values are printed only as calculated, and are too unsure to count as results. In PBE+D3 the least direct gap is only 0.18 eV, which is under the limit that we set for relying on the response to a field."}, {"methods": ["the dielectric response, on PBE+U"], "why": "Our set-up doesn't run it: It has no ground state to start from. PBE+U's Hubbard U and elements' energies were fitted to oxides, and don't hold in an alloy."}]}